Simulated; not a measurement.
{"kind": "the pinning of a ferroelectric domain wall by a point defect", "material": "BaTiO₃", "phase": "the tetragonal perovskite (P4mm), whose non-polar parent is cubic", "condition": "a bulk crystal with a and b held at SrTiO₃'s measured lattice constant (doi:10.1007/s002690000103) and c relaxed, as in an epitaxial film", "wall": "180° wall on (100)", "defect": "Sr in place of Ba, neutral", "site": "at (0, 0, 0) of the non-polar parent's cell", "method": "Plane-wave PAW DFT at 0 K, with no applied field and no zero-point energy, in our DFT code, whose builds are named with the runs below. The main method is r²SCAN+rVV10, on whose forces the structures were relaxed. The periodic cell has 180 sites and two walls, and is 35 Å long. Its vectors are held at the clean cell's, midway through a step. The defect repeats every 7.8 Å along the wall, one to 65 Å², and every energy is for that area. One wall was put at 4 places, 3.9 Å apart. At each, the defect began on its own site, wherever the switching had carried that, and its diffusion wasn't searched. Deep in a domain the defect lies 11.7 Å or more from either wall. Each time DFT relaxed it, the learned potential PET-MAD then relaxed 11 shaken copies, and DFT tried the lowest other forms that it found, and those from the wall's other places, if any. A wall's stated distance leaves out any slide or lean of under a fifth of a step. At its lowest place, the host's moves and any empty site count from a clean cell whose wall lies only about there, which can shift them by 0.1 Å or more. A climbing elastic band joins each place to the next. It began on the clean wall's path, and on another too where PET-MAD found a lower one from other orders of the moving rows. The wall was held flat, so that all the rows of atoms in one plane reverse together, and PET-MAD proposed the band's steps. A wall that moves row by row meets lower barriers. The values in r²SCAN, PBEsol, LDA and HSE06 are single points on the main method's structures, which tend to agree better than separate relaxations would. In one test such points' barriers in the LDA and HSE06 changed by 15 mJ/m² with the cell's length, or about a fifth of a typical 180° wall's. Our DFT code's energies are on a shifted 3×3×1 k-mesh, where the relaxations and the images of the bands had 2×2×1, at a cutoff of 540 eV (510 in HSE06). Its search for lower electronic states was on for each of those points, which were closed shells, without spin.", "numerical_checks": "For 55 cases in AlN, GaN and ZnO, a cell of 1.5 or 2 times the area, with longer columns, changed 54 bindings by 0.012 eV on average (7% of their mean size, and 0.15 eV at most, though some under 0.04 eV rose by half or more), and one by 0.22 eV, or 46% (GaN's N vacancy with a charge of +3, which took another form in the wider cell). But the barrier through the defect, less the clean wall's, fell in 46 of the 47 that have one, on average by about 100% of its mean size, and in nine enough to change its sign. For three defects in PbTiO₃, at 2.25 times the area, those two changes were 27% and 87%. For six at HfO₂'s Pbca wall, at twice the area, they were 7% and 104%, and for a charged vacancy the second changed sign. At another of HfO₂'s (010) walls three bindings fell by 8 to 38%, most for a charged vacancy that had held the wall partway through a step. So barriers, and such bindings, hold only for the cell that is named. Other walls of fluorites, and the niobates, hadn't been compared so. In 16 cases VASP's bindings on the same structures differed by 4% on average. Three times as many shaken copies changed none of 15 defects in AlN, HfO₂ and PbTiO₃ by over 1 meV, but shakes can miss a lower form altogether. Only fluorites can have had such starts, and the method says if they did. ", "series": ["The 180° wall on (100), in BaTiO₃, a bulk crystal with a and b held at SrTiO₃'s measured lattice constant (doi:10.1007/s002690000103) and c relaxed, as in an epitaxial film, with a defect at (0, 0, 0) of the non-polar parent's cell, in a supercell of 180 sites, changing the defect"], "lab_check": "No measured barrier or binding energy was found, nor any directly measured wall energy, so those are unchecked. The check on walls' widths was missed. In the main method PbTiO₃'s 90° wall has a width 2ξ of 3.5 Å, against 10 to 15 Å imaged at room temperature (65 to 77% less), and its energy of 70 mJ/m² is 40% above an estimate from those images (both as quoted in arXiv:cond-mat/0109257). Its 180° wall on SrTiO₃'s lattice goes from −90% to +90% in 1.4 cells, against 2 to 3 (arXiv:2209.01912). BaTiO₃'s 90° wall couldn't be compared, since its unstrained tetragonal phase is unstable at 0 K. PbTiO₃'s c/a is 1.086 in the main method and 1.167 in plain r²SCAN, against 1.064 at room temperature (2 and 10% more; doi:10.1107/S2052520616005114). Fe paired with an oxygen vacancy pins walls more than Nb does, as the hardening of PZT suggests (PMC5458888).", "frame": "The wall lies in the xy plane, with the domain A above it and B below, and a step moves it upwards, so that B grows. From the non-polar parent, A's cations are shifted against its anions towards +x, and B's towards −x, and at a 90° wall both towards +z as well. A row is a line of atoms along x.", "meanings": "The binding energy is how far the lowest of the wall's places lies below the defect deep in the domain that it prefers. It's about zero or negative for a defect that repels the wall. The highest climb is the largest rise from any place to a later one as the wall passes, where steps beyond those calculated are taken to have the clean barrier.", "binding_energy_eV": {"r²SCAN+rVV10": 0.0, "r²SCAN": 0.0, "PBEsol": 0.0, "LDA": 0.0, "HSE06": 0.0}, "energy_deep_in_B_less_that_deep_in_A_eV": {"r²SCAN+rVV10": 0.0, "r²SCAN": 0.0, "PBEsol": 0.0, "LDA": 0.0, "HSE06": 0.0}, "clean_wall's_barrier_eV": {"r²SCAN+rVV10": 0.321, "r²SCAN": 0.337, "PBEsol": 0.335, "LDA": 0.378, "HSE06": 0.435}, "barrier_of_the_step_through_the_defect_upwards_and_downwards_eV": {"r²SCAN+rVV10": [0.305, 0.339], "r²SCAN": [0.32, 0.355], "PBEsol": [0.318, 0.357], "LDA": [0.358, 0.402], "HSE06": [0.41, 0.45]}, "highest_climb_to_pass_the_defect_upwards_and_downwards_eV": {"r²SCAN+rVV10": [0.339, 0.339], "r²SCAN": [0.355, 0.356], "PBEsol": [0.357, 0.358], "LDA": [0.404, 0.404], "HSE06": [0.453, 0.454]}, "agreement": "Every method puts the defect's binding energy to the wall within 0.02 of zero. Every method puts the barrier of the step through the defect, as the mean of its two directions, less the clean wall's within 0.02 of zero. The methods agree on the sign of the highest climb to pass the defect, in the harder direction, less the clean wall's barrier, and span 31% of the largest value.", "as_the_wall_passes": {"states": ["defect deep in A", "wall 3.9 Å below the defect", "top of band 1", "wall 0.0 Å above the defect", "top of band 2", "wall 3.9 Å above the defect", "top of band 3", "wall 7.8 Å above the defect", "defect deep in B"], "energies_eV": {"r²SCAN+rVV10": [0.0, 0.0, 0.339, 0.035, 0.339, 0.0, 0.322, 0.0, 0.0], "r²SCAN": [0.0, 0.0, 0.355, 0.035, 0.355, 0.0, 0.338, 0.0, 0.0], "PBEsol": [0.0, 0.001, 0.357, 0.039, 0.357, 0.001, 0.336, 0.0, 0.0], "LDA": [0.0, 0.001, 0.404, 0.045, 0.403, 0.0, 0.379, 0.0, 0.0], "HSE06": [0.0, 0.0, 0.453, 0.041, 0.45, 0.0, 0.436, 0.0, 0.0]}}, "in_r²SCAN+rVV10": {"clean_wall_energy_mJ_per_m2": 18, "single_domain": {"lattice_Å": {"a": 3.905, "c": 4.159}, "tensile_stress_GPa": {"a": -4.9, "c": 0.0}, "change_of_polarisation_as_the_wall_passes_by_Berry_phases_µC_per_cm2": 86.8}, "deep_in_A": {"Sr in place of Ba": {"distances_to_the_nearest_counter_ions_Å": [2.68, 2.68, 2.69, 2.69, 2.71, 2.71], "Bader_charge": 1.63}, "furthest_move_of_a_host_atom": "O, by 0.07 Å"}, "deep_in_B": {"Sr in place of Ba": {"distances_to_the_nearest_counter_ions_Å": [2.68, 2.68, 2.69, 2.69, 2.71, 2.71], "Bader_charge": 1.63}, "furthest_move_of_a_host_atom": "O, by 0.07 Å"}, "at_the_lowest_of_the_wall's_places": {"Sr in place of Ba": {"distances_to_the_nearest_counter_ions_Å": [2.68, 2.68, 2.69, 2.69, 2.71, 2.71], "Bader_charge": 1.63}, "furthest_move_of_a_host_atom": "O, by 0.07 Å"}}, "from_the_last_filled_level_to_the_first_empty_one_on_the_k-mesh_deep_in_A_deep_in_B_and_at_the_lowest_place_eV": {"r²SCAN+rVV10": [2.52, 2.52, 2.52], "HSE06": [3.63, 3.63, 3.63], "with_the_walls_and_no_defect": {"r²SCAN+rVV10": 2.52, "HSE06": 3.63}}, "structure_in_r²SCAN+rVV10": {"about": "The atoms within 3.9 Å of the defect at the lowest of the wall's places, in Å from it.", "atoms": ["Sr 0.000 0.000 0.000", "O -1.861 -1.925 0.000", "O -1.861 1.927 0.000", "O -1.871 0.001 -1.927", "O -1.871 0.001 1.928", "O 0.242 -1.906 1.907", "O 0.243 -1.907 -1.907", "O 0.242 1.910 -1.907", "O 0.242 1.910 1.907", "O 2.260 0.003 -1.936", "O 2.259 0.003 1.937", "O 2.268 -1.940 0.000", "O 2.269 1.947 0.000", "Ti 2.063 1.937 1.932", "Ti 2.063 -1.938 -1.931", "Ti 2.063 1.938 -1.932", "Ti 2.063 -1.940 1.932", "Ti -2.062 -1.946 1.941", "Ti -2.062 -1.947 -1.941", "Ti -2.062 1.947 -1.941", "Ti -2.062 1.948 1.941", "Ba 0.080 0.001 -3.898", "Ba 0.081 0.001 3.899"]}, "run_times": ["r²SCAN+rVV10 relaxation of the unit cell in our DFT code, with starts or steps proposed by the learned potential PET-MAD, and its Berry phases, 2 runs (5 atoms): 30 to 33 s each on 8 vCPUs (AMD EPYC).", "r²SCAN+rVV10 relaxations and elastic bands of a clean wall in our DFT code, with starts or steps proposed by the learned potential PET-MAD (45 atoms): 736 s on 8 vCPUs (AMD EPYC).", "r²SCAN+rVV10 single points in our DFT code, with a search for lower electronic states (45 atoms): 212 s on 8 vCPUs (AMD EPYC).", "r²SCAN+rVV10 relaxations and elastic bands of the clean wall in the defect's cell, in our DFT code, with starts or steps proposed by the learned potential PET-MAD (180 atoms): 3,442 s on 16 vCPUs (AMD EPYC).", "r²SCAN+rVV10 relaxations of the defect with the wall at one place, in our DFT code, with starts or steps proposed by the learned potential PET-MAD, 6 runs (180 atoms): 177 to 315 s each on 16 vCPUs (AMD EPYC).", "r²SCAN+rVV10 relaxations in our DFT code, where the defect's forms at the wall's places differed, from each other's: 9 s on 16 vCPUs (AMD EPYC).", "r²SCAN+rVV10 elastic bands of one step of the wall, in our DFT code, with starts or steps proposed by the learned potential PET-MAD, 3 runs (180 atoms): 570 to 877 s each on 16 vCPUs (AMD EPYC).", "r²SCAN+rVV10 single points in our DFT code, with a search for lower electronic states, 2 runs (180 atoms): 2,652 to 3,332 s each on 16 vCPUs (AMD EPYC 9755, Intel Xeon).", "r²SCAN single points in our DFT code, with a search for lower electronic states, 2 runs (180 atoms): 2,576 to 3,272 s each on 16 vCPUs (Intel Xeon, Intel Xeon 6975P-C).", "PBEsol single points in our DFT code, with a search for lower electronic states, 2 runs (180 atoms): 1,127 to 1,142 s each on 16 vCPUs (Intel Xeon, Intel Xeon 6975P-C).", "LDA single points in our DFT code, with a search for lower electronic states, 2 runs (180 atoms): 327 to 1,083 s each on 16 vCPUs (AMD EPYC, Intel Xeon 6975P-C).", "HSE06 single points in our DFT code, with a search for lower electronic states, 2 runs (180 atoms): 205 to 355 s each on one H100."]}